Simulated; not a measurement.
{"material": "amorphous Si₆₃N₂₆H₁₁ at 2.630 g/cm³", "family": "covalent amorphous films", "design": {"base": "Si", "second": "N", "second_percent": 26, "third": "H", "third_percent": 11, "fourth": null, "fourth_percent": 0, "packing": 104}, "nominal_atomic_percent": {"H": 11.0, "N": 26.0, "Si": 63.0}, "method": "Learned potentials (NEPs) cooled 6 melts of about 108 atoms (starting temperature 3000 to 3500 K) at 6.5 to 28 K/ps, at the design's density. Of several coolings of each, the amorphous one of lowest energy was annealed by the learned potential PET-MAD. The amorphous ones were 6 from NEP89. r²SCAN+rVV10 then relaxed each glass's atoms at 0 K. Springs hindered gas molecules from forming while it was hot, and where there is Si they also hinder any O from bonding to C or H. The density is an input. So fast a quench leaves far more dangling bonds than a real film has, and the composition may really crystallise or unmix. VASP then calculated the cells in r²SCAN+rVV10 at one k-point, without spin. A cell counts as relaxed if no force is over 0.15 eV/Å. A learned potential proposes how the ions follow a strain or a field, and directions in which it slides are pinned. That can leave one cell's modulus a fifth too high. The moduli are Voigt's averages, an upper bound. Neighbours are counted within 0.4 Å of the sum of their covalent radii but not across four-membered rings, and their means are over the atoms other than hydrogen. The mean bond length averages each kind of bond's median, and leaves out bonds to hydrogen. The formation energy is from the elements' crystals and molecules, whose runs had their own cutoff and k-meshes, with no correction. The electrons' responses are plain r²SCAN's. The spectrum is of independent electrons on a finer mesh, with the empty bands raised by HSE06's shift. The index is at 633 nm, from ε∞ in a finite field, with that spectrum's dispersion. A defect's absorption can pull a cell's index below √ε∞.", "check_against_measurements": {"summary": "Against measurements on deposited films, at their measured densities, this method's mean error, and its root-mean-square error in a change, were: Young's modulus 15% high and 31% (9 cases, and 4 with no value); index 31% high and 76% (10 cases, and 7 with no value); dielectric constant κ 4% low and 23% (13 cases, and 1 with no value). Over amorphous materials of all sorts, they were 1% high and 2% for 50 bond lengths, and 1% high and 13% for 53 coordination numbers. The index did no better than predicting no change. No formation energy or thermal conductivity was compared.", "properties": {"Young's modulus": {"bar": "missed, with an error in a change of 31%, against a bar of 22% and 143% for predicting no change", "least_change_taken_as_resolved": "37%"}, "dielectric constant κ": {"bar": "missed, with an error in a change of 23%, against a bar of 15% and 40% for predicting no change", "least_change_taken_as_resolved": "27%"}, "mean bond length": {"bar": "missed, with an error in a change of 2.7% among films, against a bar of 2% and 22% for predicting no change", "least_change_taken_as_resolved": "4%"}, "mean coordination number": {"bar": "missed, with an error in a change of 13% (15% among films), against a bar of 10% and 69% for predicting no change", "least_change_taken_as_resolved": "17%"}}, "failed": {"refractive index": "an error in a change of 76%, against a bar of 3.5% and 18% for predicting no change"}}, "caution": "Some of these results are doubtful; see the notes after them.", "density_g_per_cm3": {"mean": 2.63, "standard_error": 0.0, "cells": 6}, "youngs_modulus_gpa": {"mean": 149.929, "standard_error": 4.455, "cells": 6}, "refractive_index": {"mean": 3.342, "standard_error": 0.137, "cells": 3}, "static_dielectric_constant": {"mean": 14.972, "standard_error": 0.376, "cells": 3}, "mean_coordination": {"mean": 3.727, "standard_error": 0.012, "cells": 6}, "mean_bond_length_angstrom": {"mean": 2.048, "standard_error": 0.003, "cells": 6}, "formation_energy_ev_per_atom": {"mean": -0.299, "standard_error": 0.008, "cells": 6}, "pressure_gpa": {"mean": 3.886, "standard_error": 0.469, "cells": 6}, "reuss_lower_bound_on_youngs_modulus_gpa": 146.727, "neighbours": {"H": {"N": {"number": 0.028, "median_distance_angstrom": 1.015}, "Si": {"number": 0.986, "median_distance_angstrom": 1.485}}, "N": {"Si": {"number": 3.012, "median_distance_angstrom": 1.742}}, "Si": {"H": {"number": 0.174, "median_distance_angstrom": 1.485}, "N": {"number": 1.24, "median_distance_angstrom": 1.742}, "Si": {"number": 2.603, "median_distance_angstrom": 2.34}}}, "notes_on_the_results": {"remarks": ["Cell 1 gave no response to a field. The electrons didn't reach self-consistency.", "Cell 2's response to a field is kept, but is doubtful. Its gap in r²SCAN is under 0.25 eV on the spectrum's finer mesh, and defect levels often inflate such a cell's ε∞, which here is 10.0.", "Cell 3's response to a field is kept, but is doubtful. Its gap in r²SCAN is under 0.25 eV on the spectrum's finer mesh, and defect levels often inflate such a cell's ε∞, which here is 11.6.", "Where a cell's gap on that mesh is over 0.25 eV, ε∞ is 11.4.", "HSE06's highest filled and lowest empty levels at Γ, which may be a defect's, lie 0.52, 0.54, 0.66, 0.80 eV apart in the cells. It puts the six levels on each side of the gap 0.42 eV further apart, on average, than r²SCAN does.", "The cells' own indices are 3.332, 3.116, 3.581.", "These cells' mean spectrum absorbs at the index's wavelength (α is about 100,000 cm⁻¹), so that figure is the real part."]}, "run_times": ["melt and quenches on learned NEPs in LAMMPS, and an anneal on PET-MAD-S 1.6, 6 runs (108 atoms): 5,626 to 7,739 s each on 4 vCPUs (AMD EPYC).", "r²SCAN+rVV10 relaxation in VASP, 6 runs (108 atoms): 487 to 1,054 s each on 16 vCPUs (AMD EPYC).", "r²SCAN response to a field in VASP, with no result: 7,398 s on 16 vCPUs (AMD EPYC).", "r²SCAN+rVV10 elastic constants in VASP, 6 runs (108 atoms): 558 to 1,453 s each on 16 vCPUs (AMD EPYC, Intel Xeon).", "HSE06 levels in VASP, 4 runs (108 atoms): 121 to 207 s each on 16 vCPUs (AMD EPYC).", "r²SCAN optical spectrum in VASP, 4 runs (108 atoms): 276 to 658 s each on 16 vCPUs (AMD EPYC).", "r²SCAN response to a field in VASP, 3 runs (108 atoms): 1,496 to 2,728 s each on 16 vCPUs (AMD EPYC).", "r²SCAN response to a field in VASP (again, by damped steps, as the Born charges had missed their sum rule) (108 atoms): 5,696 s on 16 vCPUs (AMD EPYC).", "r²SCAN+rVV10 force constants in VASP, 3 runs (108 atoms): 530 to 591 s each on 16 vCPUs (AMD EPYC)."]}